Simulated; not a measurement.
{"formula": "MnRhIrO6", "space_group": "P-31c", "property": "plasma frequency and Fermi velocity", "method": {"name": "r²SCAN+U (U = 1.7 eV on Mn)", "program": "The DFT code and BoltzTraP2 26.3.1", "known_error": "In our tests on 28 metals, its plasma frequencies missed the measured ones by 13% in the median and were mostly too high, most of all in the magnets Fe and FeSn, at 1.7 and 2.6 times the measured."}, "notes": ["BoltzTraP2 interpolated the bands from 884 irreducible k-points. The sums over the Fermi surface are at 300 K, without spin–orbit coupling. The plasma frequency is Drude's, unscreened. All electrons are taken to have one mean free path λ, which isn't calculated. Correlations that make electrons heavier are left out.", "These figures depend on the U, and this method can leave a real Mott insulator metallic.", "These are the figures of the magnetic order that is given, and can change much with that order.", "The remaining notes are on the crystal's structure and ground state.", "The magnetic orders were compared without spin–orbit coupling, which is strong on Rh and Ir, and can change which is lowest.", "r²SCAN+U can choose the wrong magnetic order, or give one to a crystal that really has none."], "caution": "The crystal's structure or ground state is in some doubt; see the notes after the results.", "values": {"plasma_frequency_eV": 1.7, "rms_fermi_velocity_1e5_m_per_s": 1.9, "resistivity_times_mean_free_path_1e-16_ohm_m2": 34.6, "lowest_plasma_frequency_eV": 1.66, "highest_plasma_frequency_eV": 1.79, "resistivity_times_mean_free_path_along_best_axis_1e-16_ohm_m2": 33.2, "resistivity_times_mean_free_path_along_worst_axis_1e-16_ohm_m2": 35.4, "spin_polarisation_of_current_percent": 100}, "structure": {"cell": {"a": 5.034, "c": 8.692}, "sites": [["Mn", "2b", 0, 0, 0], ["Rh", "2c", "1/3", "2/3", 0.25], ["Ir", "2d", "2/3", "1/3", 0.25], ["O", "12i", 0.0043, 0.3487, 0.6265]], "relaxed_in": "r²SCAN+U (U = 1.7 eV on Mn)", "starting_structure": "a calculated one from the Alexandria database"}, "ground_state": {"method": "r²SCAN+U", "program": "dft", "energy_above_hull_meV_per_atom": 153, "magnetic_order": "ferrimagnetic", "kind_of_order_is_decided_in_this_method": false}, "notes_on_the_results": {"notes": ["The plasma frequency is 1.66 eV in the ab plane and 1.79 along c, with a root mean square of 1.70.", "The resistivity times λ is 35.4 × 10⁻¹⁶ Ω m² in the ab plane and 33.2 along c, with a harmonic mean of 34.6.", "The mean plasma frequency is 1.70 eV for the majority spin and 0.01 eV for the minority spin, which add in squares. In these sums the two spins have 0.33 and 0.00 states per eV and atom. With one relaxation time, the current's spin polarisation is 100%, in favour of the majority spin.", "The remaining notes are on the crystal's structure and ground state.", "The crystal comes out as a metal with its U, which suits insulators: a U favours moments, and an order of charges or orbitals that would open a gap can be missed."]}, "run_times": {"this_property": ["r²SCAN+U single point with band energies, 8 runs (18 atoms, 600 k-points, spin-polarised): from 23 s (bands at 62 k-points) to 48 s (bands at 320 k-points) on 16 vCPUs (AMD EPYC), summing to 5.3 min.", "BoltzTraP2, band interpolation and Boltzmann transport, 4 runs (18 atoms, 13 bands): from 6 s (357 irreducible k-points) to 12 s (884 irreducible k-points) on 4 vCPUs, summing to 33 s.", "Together these used 87 vCPU-minutes."]}}